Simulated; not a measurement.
{"formula": "NdPtSn", "space_group": "P-62m", "property": "Bader charges", "method": {"name": "r²SCAN, with Bader's analysis of the density", "program": "our DFT code", "known_error": "In our tests on ten compounds of lanthanides with 4f in the core, our DFT code's charge on the lanthanide was 0.03 to 0.08 e higher than VASP's, and no other element's differed by more."}, "notes": ["Sites are numbered by element in the order of the structure's list, and are given only where an element's atoms differ by 0.05 e or more.", "A Bader charge is not an oxidation state: in a salt it's usually smaller, and in an alloy it also counts how the atoms share the space.", "Our own script averages the atoms' charges, and gives any maximum of the density on a bond between two like atoms of a non-metal or metalloid to those atoms.", "Electrons between the atoms, as in an electride, count as an atom's unless the density has a maximum there.", "The values leave out spin–orbit coupling.", "The remaining notes are on the crystal's structure and ground state.", "Nd is calculated as trivalent, with its 4f electrons held in the core, so their moment and levels are left out. Its PAW file is pslibrary's, regenerated with an added f projector that was set by agreement with VASP.", "The ground state's values with spin–orbit coupling are our DFT code's without it, plus the changes that VASP finds in r²SCAN, since our DFT code can't add it with our PAW files that hold 4f electrons in the core."], "structure": {"cell": {"a": 7.605, "c": 4.13}, "sites": [["Nd", "3f", 0.4098, 0, 0], ["Pt", "1a", 0, 0, 0], ["Pt", "2d", "1/3", "2/3", 0.5], ["Sn", "3g", 0.7472, 0, 0.5]], "relaxed_in": "r²SCAN", "starting_structure": "a calculated one from the Materials Project"}, "values": {"mean_charges_e": {"Nd": 1.57, "Pt": -1.6, "Sn": 0.03}, "charges_of_unlike_sites_e": {"Pt1": -1.48, "Pt2": -1.66}, "mean_basin_volumes_Å3": {"Nd": 19.4, "Pt": 26.6, "Sn": 23.0}}, "ground_state": {"method": "r²SCAN", "program": "our DFT code", "energy_above_hull_meV_per_atom": 0, "magnetic_order_without_4f_moments": "none"}, "run_times": {"this_property": ["Our DFT code, r²SCAN single point with Bader charges (9 atoms, 588 k-points): 44 s on 4 vCPUs (AMD EPYC)."]}}